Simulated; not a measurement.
{"formula": "SrCaIr4", "space_group": "F-43m", "property": "Bader charges", "method": {"name": "r²SCAN, with Bader's analysis of the density", "program": "our DFT code", "known_error": "In our tests on over 100 crystals, our DFT code's and VASP's mean charges of an element differed by 0.01 e in the median, and by about 0.3 e at most, in perchlorates, where our DFT code's match a calculation with all the electrons."}, "notes": ["A Bader charge is not an oxidation state: in a salt it's usually smaller, and in an alloy it also counts how the atoms share the space.", "Our own script averages the atoms' charges, and gives any maximum of the density on a bond between two like atoms of a non-metal or metalloid to those atoms.", "Electrons between the atoms, as in an electride, count as an atom's unless the density has a maximum there.", "The values leave out spin–orbit coupling."], "caution": "The crystal's structure or ground state is in some doubt; see the notes after the results.", "structure": {"cell": {"a": 7.618}, "sites": [["Sr", "4a", 0, 0, 0], ["Ca", "4c", 0.25, 0.25, 0.25], ["Ir", "16e", 0.6248, 0.6248, 0.6248]], "relaxed_in": "r²SCAN", "starting_structure": "a calculated one from the Alexandria database"}, "values": {"mean_charges_e": {"Sr": 1.32, "Ca": 1.39, "Ir": -0.68}, "mean_basin_volumes_Å3": {"Sr": 15.6, "Ca": 12.3, "Ir": 20.7}}, "ground_state": {"method": "r²SCAN", "program": "our DFT code", "energy_above_hull_meV_per_atom": 48, "magnetic_order": "ferromagnetic"}, "notes_on_the_results": {"notes": ["The remaining notes are on the crystal's structure and ground state.", "DFT often gives a metal weak moments that the real one lacks, so this one's may not be real.", "Spin–orbit coupling takes the ground state's density of states at the Fermi level from 0.61 to 0.91 per eV per atom. So large a change may come from a sharp peak, and is then unreliable.", "Spin–orbit coupling takes the ground state's largest spin moment from 0.24 to 0.13 μB."]}, "run_times": {"this_property": ["Our DFT code, r²SCAN single point with Bader charges (6 atoms, 9×9×9 k-mesh, spin-polarised): 38 s on 4 vCPUs (AMD EPYC)."]}}